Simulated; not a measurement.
{"formula": "SnO", "space_group": "Pbcm", "property": "electronic permittivity and Born charges", "method": {"name": "HSE06 perturbation theory, with the ions held, on the structure from r²SCAN+rVV10", "program": "dft", "known_error": "In our tests of HSE06 on 19 crystals without moments, the electronic permittivity was typically 2% from the measured one, and at worst 35% too low."}, "notes": ["The indices and the reflectance, at normal incidence, hold well below the gap and above the vibrations, and the polarisability is by Clausius and Mossotti's relation. A single permittivity is a mean over directions, and the single index and the reflectance follow from the mean electronic permittivity. The principal indices are listed lowest first, and the birefringence is their spread.", "Tensors have x along a and y in the plane of a and b, and a Born tensor is that of the atom at its site's listed position, with a row for each direction of the field.", "The values leave out spin–orbit coupling.", "The remaining notes are on the crystal's structure and ground state.", "The gap in r²SCAN+rVV10 is typically 20 to 30% too narrow, by our tests."], "caution": "Some of these results are doubtful; see the notes after them.", "structure": {"cell": {"a": 5.86, "b": 5.486, "c": 4.41}, "sites": [["Sn", "4d", 0.2262, 0.0174, 0.25], ["O", "4d", 0.1175, 0.3929, 0.25]], "relaxed_in": "r²SCAN+rVV10", "starting_structure": "a calculated one from the Open Quantum Materials Database"}, "values": {"electronic_permittivity": 6.58, "refractive_index": 2.56, "principal_refractive_indices": [2.48, 2.573, 2.639], "birefringence": 0.159, "reflectance_below_the_gap": 0.193, "electronic_polarisability_Å3_per_formula_unit": 5.5, "electronic_permittivity_tensor": [[6.15, 0, 0], [0, 6.62, 0], [0, 0, 6.96]], "born_charges_e": [{"site": "Sn", "mean": 3.1, "tensor": [[2.91, -0.41, 0], [-0.15, 2.79, 0], [0, 0, 3.59]]}, {"site": "O", "mean": -3.1, "tensor": [[-2.91, 0.43, 0], [1.11, -2.79, 0], [0, 0, -3.59]]}]}, "measured": ["Measured on SnO (P4/nmm): refractive index 2.78 (at 589 nm)."], "ground_state": {"method": "r²SCAN+rVV10", "program": "dft", "energy_above_hull_meV_per_atom": 90, "magnetic_order": "none"}, "notes_on_the_results": {"notes": ["Light that passes straight through the layers has indices of 2.573 and 2.639, which differ by 0.066.", "The structure's stability wasn't tested in HSE06. In r²SCAN+rVV10 a vibration at Γ is imaginary, at 85i cm⁻¹.", "The remaining notes are on the crystal's structure and ground state.", "Another structure of this formula, a measured one (COD 1100021) in space group P4/nmm, lies 51 meV per atom below the crystal."]}, "run_times": {"this_property": ["HSE06 single point (8 atoms, 36 k-points): 9 s on 16 vCPUs (Intel Xeon).", "HSE06 DFPT permittivity and Born charges with their ground state (8 atoms, 36 k-points, further k-points of its own for the field's response): 27 s on 16 vCPUs (AMD EPYC).", "Together these used 9.6 vCPU-minutes."]}}